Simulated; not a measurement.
{"formula": "Li4ScCrO6", "space_group": "C2", "property": "refractive index and optical absorption", "method": {"name": "r²SCAN+U by independent particles, moved to HSE06's gap, without excitons, local fields, phonons or spin–orbit coupling", "program": "dft", "known_error": "We have no test on magnets, and in our tests on 54 other crystals with direct gaps over 1.2 eV, it missed the refractive index measured below the gap by 3% on average."}, "notes": ["The onsets share the error of HSE06's gap. In our tests on 44 magnetic insulators of 3d metals, HSE06 missed the measured gap, mostly an edge of absorption, by 0.7 eV on average, and was usually too wide.", "Coordinates of k are in the reciprocal axes of the conventional cell.", "The remaining notes are on the crystal's structure and ground state.", "r²SCAN+U can choose the wrong magnetic order, or give one to a crystal that really has none."], "caution": "Some of these results are doubtful; see the notes after them.", "structure": {"cell": {"a": 5.064, "b": 8.87, "c": 5.013, "beta": 108.93}, "sites": [["Li", "2a", 0, 0, 0], ["Li", "2a", 0, 0.3114, 0], ["Li", "2a", 0, 0.6415, 0], ["Li", "2b", 0, 0.1587, 0.5], ["Sc", "2b", 0, 0.8164, 0.5], ["Cr", "2b", 0, 0.4863, 0.5], ["O", "4c", 0.223, 0.4872, 0.2816], ["O", "4c", 0.2273, 0.6441, 0.7372], ["O", "4c", 0.2326, 0.3385, 0.7325]], "relaxed_in": "r²SCAN+U (U = 1 eV on Cr)", "starting_structure": "a calculated one from the Open Quantum Materials Database"}, "values": {"refractive_index_at_long_wavelengths": 2.26, "electronic_permittivity": 5.13, "refractive_index_at_589_nm": 2.59, "refractive_index_at_589_nm_by_polarisation": {"at 39° from c": 2.32, "along b": 2.58, "at 20° from a": 2.86}, "birefringence_at_long_wavelengths": 0.292, "birefringence_at_589_nm": 0.534, "abbe_number": null, "onset_of_direct_absorption_at_1_per_μm_eV": 2.26, "onset_above_band_gap_eV": 0.0, "onset_of_direct_absorption_at_10_per_μm_eV": 2.33, "direct_absorption_at_589_nm_per_μm": 0, "efficiency_of_an_ideal_solar_cell_0.5_μm_thick_by_direct_absorption_percent": 17.3}, "ground_state": {"method": "r²SCAN+U", "program": "dft", "energy_above_hull_meV_per_atom": 90, "magnetic_order": "ferromagnetic", "kind_of_order_is_decided_in_this_method": false}, "notes_on_the_results": {"notes": ["Every transition is moved up by 1.44 eV, which makes the least direct gap 2.26 eV, as in HSE06. That is also its band gap.", "The transition across r²SCAN+U's least direct gap, at a point near k = (0.12, 0.55, 0.14), is weak: its Kane energy 2|p|²/m is 0.05 eV, as a mean over polarisations. No transition at that point up to 3.0 eV higher has a mean Kane energy of 1 eV. But absorption is strong just above that gap, so the transition across the least direct gap doesn't describe the edge.", "The polarisations' onsets lie close together: their spread, from where one reaches 1 per μm to where all do, is 0.03 eV.", "Up to 9 eV, the mean ε₂, smoothed by 0.1 eV, has 6 peaks, of which the lowest in energy and the most prominent are 2.6 at 2.4 eV, 3.8 at 3.0 eV, 3.9 at 4.0 eV and 5.4 at 6.4 eV.", "The mean index doesn't rise from 656 nm to 486, where it is 2.47 and 2.23, so it has no Abbe number.", "Sunlight (AM1.5G) offers 9.7 mA/cm² above the band gap of 2.26 eV, of which a film 500 nm thick on a mirror, with no reflection at its front, absorbs 9.6. With only the radiative loss of a perfect absorber with that gap, a film's efficiency would be 17.3%. That is as uncertain as the absorption near the edge.", "The shift exceeds the gap that it corrects, so the strength of the absorption near the edge is uncertain. Where that absorption is strong, the index is uncertain too, even at long wavelengths. In a magnet one shift for all transitions is crude, and those within an ion's own shell, which colour many such crystals, are missing.", "The remaining notes are on the crystal's structure and ground state.", "The magnetic order is undecided, since the lowest states are too close to rank with confidence.", "The gap depends on the order: in r²SCAN+U and on the same k-points, another state, with opposed spins and no net moment, has a gap that is 0.14 eV wider.", "In our tests on oxides of tetravalent or pentavalent Cr, so narrow a gap in r²SCAN with a U was typically a quarter of HSE06's. So it may be several times too narrow, though the only one that we could set against measurement was too wide."]}, "run_times": {"this_property": ["HSE06 single point with band energies (12 atoms, 4×4×4 k-mesh, bands at 6 k-points, spin-polarised): 46 s on 16 vCPUs (Intel Xeon).", "r²SCAN+U single point with independent-particle optics (12 atoms, 450 k-points, 75 bands, k·p interpolation between the k-points, spin-polarised): 88 s on 16 vCPUs (Intel Xeon).", "r²SCAN+U single point with independent-particle optics (12 atoms, 450 k-points, 1 k-point for the optics, 25 empty bands, spin-polarised): 60 s on 16 vCPUs (Intel Xeon).", "Together these used 52 vCPU-minutes."]}}